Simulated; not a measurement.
{"material": "amorphous HfSiO₄", "defect": "Ba in place of Hf", "method": "These results are calculated by density functional theory, in the hybrid HSE06 unless a key names another functional. The film is modelled by 6 periodic cells, with no surface, which were chosen from 8 for a low energy, a wide gap and few dangling bonds. First the learned potential PET-MAD-S 1.6 quenched them from the melt at about 70 K/ps, with springs to keep hot anions from pairing. r²SCAN then aged each by keeping whichever of over 100 local disturbances lowered it, and r²SCAN+rVV10 relaxed it to zero stress. Plain r²SCAN then relaxed its atoms once more. Each site is a random Hf atom of a cell. The film only relaxes about the defect, and isn't melted or annealed with it, so an impurity that was there during growth may be bonded otherwise. Our plane-wave PAW DFT code relaxed each charge at fixed volume and spin, first in r²SCAN (500 eV) from distorted starts and from the neighbouring charges' structures, and then in HSE06 (450 eV) from the best of those, at Γ. Spin–orbit coupling and zero-point motion are left out. Charged cells have Kumagai and Oba's correction, and vertical levels that of Gake et al., both in our own code, with the film's dielectric constants from perturbation theory in r²SCAN, at Γ in one to three of its cells.", "known_error": "In our tests, mostly on vacancies, H and main-group guests in oxides and nitrides, a site's thermodynamic level in HSE06 moved by 0.05 eV in VASP at the same structures (root mean square), by 0.2 in a cell four times as large, and by 0.2 with 60% more starts, which moved a mean of six sites by 0.1. Most hardly moved, and a few by 1 eV or more. Those starts moved HSE06's vertical levels by 0.4 eV, and formation energies in both HSE06 and r²SCAN by 0.2, apart from two sites in Si₃N₄. Where we compared them, HSE06's gaps of such cells lay from about 1.5 eV under measured ones (SiO₂ and AlN) to about 1 over (Nb₂O₅), so whether a level near an edge is in a real film's gap isn't settled.", "check_against_measurements": "In HSE06, eleven vertical levels in amorphous oxides were 0.9 eV from measured absorption, photoemission and detrapping energies (root mean square), which misses our bar of 0.6, though an absorption also has the attraction that these leave out. The error in a change was 1.2 eV, against 2.1 for predicting none. HSE06's thermodynamic levels in two silicate glasses failed against redox potentials in melts: under 80% of pairs were in order, and changes were worse than predicting none. A melt compensates each charge and these cells don't, and the errors follow the defect's charge, by about 1 eV for each unit.", "definitions": "A level is the Fermi level at which two relaxed charges are equal in energy, whatever barrier lies between them. A vertical level keeps the atoms of its first charge, and has no attraction between electron and hole. Each method's edges are its own highest filled and lowest empty levels of the same cell with nothing added. They can be tail states, and they and the film's own traps can lie on the miscoordinated atoms that a fast quench leaves. U is the level at which a charge gains an electron less that at which it loses one. It is given only at sites where every carrier is on or beside the defect, and the spin on the Ba changes in both steps with no bond between anions made or broken, so its mean needn't be the difference of the mean levels. A carrier counts as spread if under about half of it lies in a sphere of 15 atoms' volume. So small a cell can't hold a shallow, hydrogen-like state. A state with no unpaired electron is spin-restricted. Each method has its own state of each charge, which is the lowest that it found, except that one with a spread carrier has to be 0.7 eV lower to count, and one with a carrier trapped elsewhere 0.5 eV. Charges that weren't tried can be lower, as the film itself can trap further carriers. A bond is any contact within 0.45 Å of the covalent radii's sum that no third atom bridges at over 80°. Formation energies have the Fermi level at the method's own valence edge, and exchange atoms with bcc Ba and hcp Hf. They leave out what the glass itself gained, where undoing the defect shows a gain. If the Ba held all the change, its formal valence would be the charge plus 4. An atom's spin or share is that in its Voronoi cell.", "charges_tried": ["0", "−1", "−2"], "site": "6 of 6", "place_angstrom": [11.15, 4.14, 5.41], "bonds_of_the_Hf_that_was_there_in_r2scan": "O at 2.00, O at 2.03, O at 2.10, O at 2.11, O at 2.12, O at 2.22 Å", "the_host_cells_atoms_by_number_of_bonds_in_r2scan": {"Hf": {"5": 3, "6": 12, "7": 3}, "O": {"2": 36, "3": 36}, "Si": {"4": 18}}, "structure_before_relaxing_made_from_the_r2scan_host": {"lattice_angstrom": [[11.503, -0.005, 0.246], [-0.005, 11.708, -0.087], [0.246, -0.087, 11.244]], "positions_angstrom": {"Hf1": [4.73, 9.12, 5.4], "Hf2": [11.22, 11.03, 1.56], "Hf3": [3.26, 10.63, 8.06], "Hf4": [6.1, 2.56, 10.02], "Hf5": [0.31, 0.24, 9.45], "Hf6": [7.0, 9.18, 3.42], "Hf7": [7.96, 3.81, 1.02], "Hf8": [5.01, 0.48, 4.88], "Hf9": [8.44, 10.36, 5.98], "Hf10": [10.75, 2.57, 1.66], "Hf11": [3.76, 6.9, 3.51], "Hf12": [0.2, 5.58, 2.58], "Hf13": [6.19, 4.19, 4.73], "Hf14": [1.15, 3.53, 7.86], "Hf15": [9.31, 4.44, 9.1], "Hf16": [8.78, 1.14, 3.91], "Hf17": [2.84, 3.65, 4.81], "O18": [5.08, 11.12, 8.54], "O19": [7.39, 2.62, 5.31], "O20": [8.07, 10.08, 10.47], "O21": [9.92, 3.2, 11.4], "O22": [4.56, 1.51, 2.3], "O23": [4.51, 2.45, 4.93], "O24": [8.38, 10.76, 4.04], "O25": [1.13, 10.72, 4.95], "O26": [1.14, 11.14, 7.56], "O27": [5.47, 7.88, 3.83], "O28": [8.85, 7.53, 6.06], "O29": [4.18, 7.17, 1.52], "O30": [2.45, 2.82, 10.64], "O31": [10.13, 10.99, 9.15], "O32": [10.37, 10.15, 6.42], "O33": [10.85, 6.95, 7.58], "O34": [1.98, 6.53, 2.33], "O35": [0.61, 4.25, 0.92], "O36": [5.68, 4.45, 6.58], "O37": [0.27, 2.0, 8.65], "O38": [9.81, 2.66, 5.28], "O39": [4.0, 8.75, 7.37], "O40": [4.64, 1.43, 10.72], "O41": [2.02, 6.72, 7.61], "O42": [6.63, 2.12, 0.71], "O43": [2.31, 2.56, 3.18], "O44": [0.53, 8.11, 9.31], "O45": [8.84, 2.58, 2.45], "O46": [6.76, 9.24, 5.72], "O47": [8.51, 5.93, 8.13], "O48": [2.34, 0.88, 1.07], "O49": [6.34, 3.58, 2.67], "O50": [1.36, 5.11, 4.4], "O51": [9.48, 10.23, 1.32], "O52": [10.56, 0.79, 2.93], "O53": [6.78, 1.02, 3.3], "O54": [6.97, 9.44, 1.51], "O55": [10.72, 6.71, 1.57], "O56": [3.85, 10.98, 6.02], "O57": [3.78, 7.14, 5.62], "O58": [7.65, 5.52, 4.67], "O59": [10.01, 5.72, 10.44], "O60": [7.64, 3.94, 10.27], "O61": [2.98, 5.41, 11.24], "O62": [4.44, 6.16, 8.07], "O63": [8.8, 0.68, 6.1], "O64": [1.87, 8.01, 0.22], "O65": [6.29, 0.24, 6.39], "O66": [1.07, 8.8, 6.71], "O67": [2.98, 0.01, 3.55], "O68": [2.47, 0.39, 9.62], "O69": [3.12, 4.03, 7.05], "O70": [11.27, 0.98, 0.4], "O71": [0.74, 10.19, 10.8], "O72": [3.01, 9.03, 3.99], "O73": [6.84, 1.36, 8.74], "O74": [4.89, 3.74, 9.03], "O75": [7.73, 10.74, 7.99], "O76": [4.26, 5.01, 4.05], "O77": [1.16, 2.95, 5.82], "O78": [8.34, 5.67, 1.42], "O79": [8.46, 7.83, 3.58], "O80": [10.28, 5.95, 4.47], "O81": [1.17, 4.69, 9.47], "O82": [10.96, 4.36, 7.49], "O83": [5.42, 10.47, 3.91], "O84": [8.8, 7.98, 0.19], "O85": [8.98, 8.61, 8.41], "O86": [11.08, 3.72, 3.33], "O87": [8.7, 2.96, 7.78], "O88": [1.09, 10.15, 2.43], "O89": [2.82, 9.36, 9.46], "Si90": [2.98, 1.28, 2.51], "Si91": [8.6, 2.3, 6.36], "Si92": [3.53, 7.18, 7.22], "Si93": [1.56, 8.88, 10.3], "Si94": [0.46, 10.25, 6.33], "Si95": [6.07, 2.03, 2.23], "Si96": [6.41, 0.03, 7.99], "Si97": [2.75, 6.85, 0.89], "Si98": [9.26, 7.24, 7.6], "Si99": [3.07, 1.34, 10.81], "Si100": [0.71, 7.64, 7.78], "Si101": [1.84, 4.31, 10.87], "Si102": [9.43, 6.55, 0.59], "Si103": [4.55, 4.57, 7.71], "Si104": [8.79, 6.67, 4.64], "Si105": [8.82, 10.08, 9.07], "Si106": [8.27, 9.43, 0.6], "Si107": [2.06, 10.32, 3.7], "Ba108": [11.15, 4.14, 5.41]}}, "gap_in_hse06_ev": 5.85, "gap_in_r2scan_ev": 4.68, "levels": [{"charges": "0/−1", "above_valence_edge_in_hse06_ev": 2.52, "below_conduction_edge_in_hse06_ev": 3.34, "above_valence_edge_in_r2scan_ev": 1.5, "notes_on_hse06": ["Here the spin changes on the atoms beside the Ba, and hardly on the Ba itself."]}, {"charges": "−1/−2", "above_valence_edge_in_hse06_ev": 1.41, "below_conduction_edge_in_hse06_ev": 4.44, "above_valence_edge_in_r2scan_ev": 0.65, "notes_on_hse06": ["Here the spin changes on the atoms beside the Ba, and hardly on the Ba itself."]}, {"charges": "0/−2", "above_valence_edge_in_hse06_ev": 1.96, "below_conduction_edge_in_hse06_ev": 3.89, "above_valence_edge_in_r2scan_ev": 1.08}], "vertical_levels": [{"from_charge": "−1", "to_charge": "−2", "above_valence_edge_in_hse06_ev": 3.37, "below_conduction_edge_in_hse06_ev": 2.48}], "states_in_hse06": [{"charge": "0", "unpaired_electrons": 0, "carriers": "on or beside the defect", "lowest_of_the_charges_tried_at_fermi_levels": "below 1.96 eV", "formation_energy_in_r2scan_ev": 5.05, "bonds_of_the_added_Ba": "O at 2.53, O at 2.55, O at 2.59, O at 2.78, O at 2.83, O at 2.85, O at 3.05, O at 3.06 Å", "new_bonds_between_anions": ["O38–O87 at 1.43 Å"], "other_minima": [{"uncorrected_energy_over_this_in_hse06_ev": 0.67, "unpaired_electrons": 0}], "unpaired_electrons_tried_in_either_method": [0, 2], "starts": {"HSE06": 2, "r²SCAN": 15}, "largest_force_ev_per_angstrom": 0.024, "relaxed_positions_of_atoms_that_moved_over_0.15_angstrom": {"Hf1": [4.56, 9.02, 5.37], "Hf2": [11.31, 11.13, 1.43], "Hf4": [6.31, 2.54, 9.94], "Hf5": [0.45, 0.23, 9.35], "Hf6": [6.69, 9.07, 3.31], "Hf7": [7.87, 3.97, 1.18], "Hf8": [4.88, 0.47, 4.78], "Hf9": [8.49, 9.6, 5.75], "Hf11": [3.45, 6.67, 3.55], "Hf12": [0.21, 5.56, 2.77], "Hf13": [6.16, 4.55, 4.7], "Hf14": [1.05, 3.66, 7.87], "Hf15": [9.26, 4.54, 9.5], "Hf16": [8.77, 0.61, 3.29], "Hf17": [2.63, 3.63, 4.88], "O18": [5.28, 10.83, 8.3], "O19": [7.09, 2.93, 5.37], "O20": [8.22, 10.12, 10.41], "O21": [9.85, 3.49, 11.4], "O22": [4.49, 1.72, 2.39], "O23": [4.16, 2.22, 5.09], "O24": [8.12, 10.57, 4.07], "O26": [1.22, 10.89, 7.53], "O27": [5.35, 7.71, 3.86], "O28": [8.9, 7.56, 6.25], "O32": [10.32, 10.3, 6.3], "O33": [10.83, 6.7, 7.71], "O34": [1.84, 6.68, 2.2], "O36": [5.56, 4.75, 6.51], "O37": [0.63, 1.89, 8.47], "O38": [8.57, 2.18, 7.5], "O39": [3.69, 8.7, 7.29], "O40": [4.76, 1.43, 10.62], "O41": [1.9, 6.59, 7.44], "O43": [2.11, 2.51, 3.2], "O44": [0.69, 8.24, 9.08], "O45": [8.79, 2.36, 2.24], "O46": [6.55, 9.18, 5.78], "O47": [8.39, 5.93, 8.27], "O50": [1.79, 5.38, 4.2], "O51": [9.27, 10.82, 1.47], "O52": [10.77, 0.86, 2.82], "O54": [6.92, 9.6, 1.46], "O58": [7.83, 5.64, 4.7], "O59": [9.85, 6.12, 10.54], "O60": [7.44, 4.17, 10.58], "O62": [4.29, 6.15, 8.18], "O63": [8.93, 1.17, 5.22], "O64": [1.9, 7.93, 0.04], "O65": [6.55, 0.59, 6.5], "O66": [0.74, 8.63, 6.43], "O70": [11.33, 1.04, 0.27], "O73": [7.03, 0.87, 9.16], "O74": [5.05, 3.61, 8.86], "O75": [7.94, 10.55, 7.75], "O77": [0.96, 3.28, 5.87], "O78": [8.26, 5.88, 1.56], "O79": [8.48, 8.17, 3.99], "O80": [10.39, 6.25, 4.48], "O82": [10.62, 4.07, 8.15], "O83": [5.31, 10.37, 3.85], "O84": [9.1, 8.34, 0.69], "O85": [9.23, 8.57, 8.56], "O86": [10.8, 3.8, 3.22], "O87": [7.96, 3.09, 8.43], "O89": [2.99, 9.48, 9.58], "Si91": [7.73, 1.73, 6.15], "Si96": [6.63, -0.15, 8.05], "Si98": [9.28, 7.14, 7.83], "Si100": [0.65, 7.57, 7.63], "Si102": [9.43, 6.75, 0.8], "Si104": [8.92, 6.8, 4.73], "Si105": [8.98, 10.1, 9.0], "Si106": [8.3, 9.72, 0.67], "Ba108": [10.02, 3.76, 5.66]}}, {"charge": "−1", "unpaired_electrons": 1, "carriers": "on or beside the defect", "formation_energy_in_r2scan_ev": 6.54, "correction_included_in_hse06_ev": 0.12, "bonds_of_the_added_Ba": "O at 2.49, O at 2.51, O at 2.57, O at 2.63, O at 2.66, O at 2.98, O at 3.04, O at 3.06, O at 3.12, O at 3.21 Å", "atoms_with_most_spin": [{"atom": "O50", "spin": 0.83, "from_the_added_atom_angstrom": 3.0, "bonds": "Hf at 2.19, Hf at 2.31, Ba at 2.98 Å"}], "other_minima": [{"uncorrected_energy_over_this_in_hse06_ev": 0.34, "unpaired_electrons": 1}, {"uncorrected_energy_over_this_in_hse06_ev": 0.67, "unpaired_electrons": 1}], "unpaired_electrons_tried_in_either_method": [1], "starts": {"HSE06": 4, "r²SCAN": 10}, "largest_force_ev_per_angstrom": 0.031, "relaxed_positions_of_atoms_that_moved_over_0.15_angstrom": {"Hf1": [4.65, 9.3, 5.46], "Hf3": [3.5, 10.62, 8.31], "Hf5": [0.43, 0.12, 9.43], "Hf6": [6.78, 9.46, 3.34], "Hf8": [5.48, 0.78, 5.47], "Hf9": [8.47, 10.13, 5.96], "Hf12": [0.07, 5.6, 2.45], "Hf13": [6.19, 4.49, 4.73], "Hf14": [1.2, 3.55, 8.0], "Hf15": [9.11, 4.47, 9.01], "Hf16": [8.84, 0.91, 3.7], "O18": [5.36, 10.73, 8.93], "O19": [6.82, 2.68, 5.46], "O20": [8.07, 9.91, 10.33], "O22": [4.47, 1.79, 2.36], "O23": [4.24, 2.24, 5.11], "O24": [8.49, 10.58, 4.0], "O25": [1.21, 10.86, 5.0], "O26": [1.3, 10.91, 7.64], "O27": [5.34, 8.12, 3.77], "O28": [8.97, 7.79, 5.86], "O30": [2.53, 2.81, 10.43], "O32": [10.4, 10.56, 6.42], "O33": [10.84, 6.79, 7.45], "O35": [0.78, 4.14, 0.91], "O36": [5.65, 4.77, 6.57], "O37": [0.57, 1.81, 8.55], "O38": [9.34, 2.14, 5.18], "O39": [3.84, 8.78, 7.36], "O41": [1.98, 6.71, 7.33], "O42": [6.5, 2.29, 0.82], "O43": [2.17, 2.51, 3.35], "O44": [0.62, 8.11, 9.1], "O45": [8.86, 2.27, 2.21], "O47": [8.48, 5.91, 7.73], "O48": [2.32, 1.09, 1.11], "O49": [6.45, 3.63, 2.85], "O50": [1.48, 5.23, 4.25], "O51": [9.41, 10.37, 1.23], "O52": [10.72, 0.73, 2.88], "O54": [6.86, 9.78, 1.44], "O55": [10.73, 6.59, 1.24], "O56": [4.12, 11.11, 6.35], "O57": [3.96, 7.17, 5.64], "O58": [7.81, 5.65, 4.69], "O59": [9.59, 5.89, 10.28], "O61": [3.2, 5.27, 11.41], "O62": [4.33, 6.21, 8.2], "O63": [7.8, 0.45, 5.88], "O64": [1.79, 7.74, 0.11], "O65": [5.96, 1.01, 7.45], "O66": [0.76, 8.75, 6.44], "O67": [2.9, -0.1, 3.32], "O68": [2.56, 0.28, 9.75], "O71": [0.76, 10.01, 10.8], "O73": [7.25, 0.9, 9.63], "O74": [5.12, 3.75, 8.98], "O77": [1.12, 3.36, 5.96], "O79": [8.13, 8.0, 3.43], "O80": [10.26, 6.45, 4.04], "O81": [1.41, 4.85, 9.52], "O82": [10.84, 4.15, 8.19], "O83": [5.43, 10.78, 4.2], "O84": [8.63, 8.01, 0.45], "O85": [9.08, 8.62, 8.23], "O86": [10.77, 3.87, 3.12], "O87": [8.44, 2.86, 7.6], "O88": [0.93, 9.99, 2.52], "O89": [2.95, 9.27, 9.62], "Si91": [8.1, 2.07, 6.27], "Si93": [1.6, 8.73, 10.25], "Si95": [6.02, 2.13, 2.37], "Si96": [6.55, -0.02, 8.54], "Si98": [9.28, 7.24, 7.4], "Si100": [0.68, 7.61, 7.57], "Si101": [2.01, 4.29, 10.88], "Si102": [9.28, 6.54, 0.54], "Si104": [8.77, 6.93, 4.39], "Ba108": [10.39, 4.35, 5.67]}}, {"charge": "−2", "unpaired_electrons": 0, "lowest_of_the_charges_tried_at_fermi_levels": "above 1.96 eV", "formation_energy_in_r2scan_ev": 7.2, "correction_included_in_hse06_ev": 0.43, "bonds_of_the_added_Ba": "O at 2.51, O at 2.51, O at 2.54, O at 2.58, O at 2.67, O at 3.03, O at 3.09, O at 3.15, O at 3.19 Å", "unpaired_electrons_tried_in_either_method": [0], "starts": {"HSE06": 2, "r²SCAN": 8}, "largest_force_ev_per_angstrom": 0.027, "relaxed_positions_of_atoms_that_moved_over_0.15_angstrom": {"Hf1": [4.55, 9.26, 5.37], "Hf3": [3.45, 10.67, 8.19], "Hf5": [0.38, 0.08, 9.46], "Hf6": [6.71, 9.3, 3.35], "Hf7": [8.07, 3.71, 1.07], "Hf8": [5.44, 0.77, 5.39], "Hf9": [8.42, 10.1, 5.92], "Hf11": [3.52, 6.77, 3.59], "Hf13": [6.23, 4.46, 4.74], "Hf14": [1.22, 3.48, 8.1], "Hf15": [9.14, 4.45, 9.02], "Hf16": [8.81, 0.87, 3.74], "Hf17": [2.7, 3.65, 4.95], "O18": [5.27, 10.76, 8.93], "O19": [6.81, 2.64, 5.48], "O20": [8.02, 9.8, 10.33], "O21": [10.07, 3.27, 11.48], "O22": [4.46, 1.79, 2.35], "O23": [4.23, 2.24, 5.08], "O24": [8.44, 10.54, 3.98], "O25": [1.14, 10.88, 4.96], "O27": [5.24, 8.03, 3.8], "O28": [8.96, 7.75, 5.86], "O30": [2.48, 2.86, 10.27], "O32": [10.34, 10.54, 6.4], "O33": [10.85, 6.78, 7.41], "O34": [1.9, 6.69, 2.2], "O35": [0.85, 4.08, 0.95], "O36": [5.67, 4.79, 6.57], "O37": [0.43, 1.81, 8.69], "O38": [9.34, 2.15, 5.19], "O41": [1.99, 6.8, 7.49], "O42": [6.53, 2.24, 0.82], "O43": [2.13, 2.52, 3.36], "O44": [0.45, 8.09, 9.16], "O45": [8.88, 2.27, 2.28], "O47": [8.5, 5.89, 7.76], "O48": [2.29, 1.24, 1.05], "O49": [6.48, 3.62, 2.83], "O50": [1.73, 5.31, 4.21], "O51": [9.3, 10.41, 1.23], "O52": [10.7, 0.68, 2.93], "O54": [6.82, 9.58, 1.43], "O55": [10.82, 6.48, 1.29], "O56": [4.04, 11.11, 6.25], "O58": [7.89, 5.57, 4.7], "O59": [9.65, 5.84, 10.31], "O60": [7.69, 3.83, 10.37], "O61": [3.2, 5.27, 11.36], "O62": [4.38, 6.24, 8.19], "O63": [7.84, 0.43, 5.87], "O64": [1.98, 7.8, -0.05], "O65": [5.92, 0.94, 7.38], "O66": [0.76, 8.79, 6.51], "O67": [2.81, -0.1, 3.22], "O69": [3.21, 4.07, 7.19], "O71": [0.73, 9.99, 10.84], "O72": [2.86, 9.09, 4.07], "O73": [7.21, 0.88, 9.58], "O74": [5.19, 3.78, 8.97], "O77": [1.17, 3.17, 6.1], "O79": [8.15, 7.91, 3.43], "O80": [10.33, 6.41, 4.08], "O81": [1.32, 4.9, 9.56], "O82": [10.87, 4.13, 8.21], "O83": [5.4, 10.73, 4.13], "O84": [8.8, 7.99, 0.48], "O85": [9.07, 8.58, 8.22], "O86": [10.9, 3.8, 3.19], "O87": [8.44, 2.83, 7.62], "O88": [0.86, 9.95, 2.51], "Si91": [8.1, 2.05, 6.28], "Si93": [1.53, 8.74, 10.2], "Si95": [6.01, 2.12, 2.36], "Si96": [6.49, -0.05, 8.51], "Si98": [9.29, 7.22, 7.38], "Si100": [0.64, 7.64, 7.62], "Si104": [8.82, 6.87, 4.4], "Ba108": [10.52, 4.3, 5.7]}}]}